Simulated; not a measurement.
{"formula": "Rb3NaCe2Te6", "space_group": "C2/m", "property": "spin–orbit splittings at the band edges", "method": {"name": "r²SCAN with spin–orbit coupling", "program": "dft", "known_error": "In our tests on 11 semiconductors with no atom heavier than tellurium, r²SCAN's split-off energies were typically 5% under the measured ones (in Carrier and Wei, arXiv:cond-mat/0403409), while its gaps are usually too narrow, and its spin splittings have had only one test against measurement (Sakano et al., arXiv:1205.3005)."}, "notes": ["The bands, and so the gap, were made self-consistent with spin–orbit coupling, with no atom moved.", "The crystal has an inversion, which with time reversal keeps every level twofold, so no band's spins are split.", "Coordinates of k are in the reciprocal axes of the conventional cell.", "The remaining notes are on the crystal's structure and ground state.", "r²SCAN leaves the 4f electron of trivalent Ce at the Fermi level, which can make an insulator a metal. A partly filled 4f shell has several states in r²SCAN, and a calculation can end in one that is up to 0.1 eV per atom above the lowest.", "Without spin–orbit coupling, a narrow gap in r²SCAN+rVV10 of a compound of Sb, Te, Hg or Tl can be too wide as well as too narrow.", "With spin–orbit coupling a gap in r²SCAN+rVV10 is usually too narrow, so it needn't be nearer the real one than the gap without."], "caution": "The crystal's structure or ground state is in some doubt; see the notes after the results.", "values": {"r²SCAN_gap_without_the_coupling_eV": 0.88, "r²SCAN_gap_with_the_coupling_eV": 0.7, "valence_top_at": "Γ", "conduction_bottom_at": "near k = (0.08, 0.08, −0.5)", "valence_spin_splitting_meV": 0, "valence_spin_splitting_coefficient_α_eV_Å": 0, "conduction_spin_splitting_meV": 0, "conduction_spin_splitting_coefficient_α_eV_Å": 0}, "structure": {"cell": {"a": 7.982, "b": 13.817, "c": 8.754, "beta": 107.56}, "sites": [["Rb", "2a", 0, 0, 0], ["Rb", "4g", 0, 0.3417, 0], ["Na", "2d", 0, 0.5, 0.5], ["Ce", "4h", 0, 0.1676, 0.5], ["Te", "4i", 0.216, 0, 0.6993], ["Te", "8j", 0.2443, 0.3239, 0.7043]], "relaxed_in": "r²SCAN+rVV10", "starting_structure": "a calculated one from the Alexandria database"}, "ground_state": {"method": "r²SCAN+rVV10", "program": "dft", "energy_above_hull_meV_per_atom": 50, "magnetic_order": "none"}, "notes_on_the_results": {"notes": ["Without the coupling, neither edge is a threefold level that lies clear of the other bands, so no split-off energy is given.", "The remaining notes are on the crystal's structure and ground state.", "Its Ce comes out tetravalent, with no moment, which is doubtful in a compound without N, O, F or Cl: in our tests Ce was trivalent in all 30 such compounds that had a gap and a measured structure, though most of their formulas ask for that. So the real crystal, if it exists, may have moments on Ce, and then a narrower gap or none, whatever the method's usual error."]}, "run_times": {"this_property": ["r²SCAN single point, 2 runs (12 atoms): 13 s (3×3×3 k-mesh) and 41 s (100 k-points) on 4 vCPUs (Intel Xeon).", "r²SCAN single point with band energies, 2 runs (12 atoms, 63 k-points): 15 s (bands at 46 k-points) and 24 s (bands at 118 k-points) on 16 vCPUs (Intel Xeon).", "r²SCAN+SOC single point with band energies (12 atoms, 32 k-points, with a search for the band edges over many further k-points): 36 s on 16 vCPUs (Intel Xeon).", "Together these used 24 vCPU-minutes."]}}